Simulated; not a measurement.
{"step": "SiClI3* → SiClI2* + I*", "face": "HfSi(210)", "about": "Part of a network of reactions for the thermal atomic layer deposition of HfSi on itself. The slab was cut from the crystal at rev-vdW-DF2's lattice (a = 6.878, b = 3.778, c = 5.234 Å), and is 6.0 Å thick, with its lowest 42% of atoms held and Si outermost. In rev-vdW-DF2 it had the lowest surface energy of 39 endings of 9 low-index faces that aren't polar, each in its smallest cell, at chemical potentials midway between those of the film's equilibria with its two neighbouring solids. In rev-vdW-DF2's tests of this slab with Cl, CO and an adatom, a finer k-mesh than the energies' moved an energy of adsorption by up to 0.004 eV (0.2%), a wider cell (where the site was the same) by 0.009 eV (0.5%), and more held layers by 0.07 eV (4.1%), where the percentages are of those energies' mean size.", "method": "Plane-wave PAW DFT in our DFT code. rev-vdW-DF2 made the structures and vibrations, from starts that learned potentials proposed, and r²SCAN+rVV10, optB88-vdW and RPBE are single points on those structures. optB88-vdW is close kin to rev-vdW-DF2, so their agreement shows little, and RPBE has no dispersion, so it binds large fragments too weakly. A star marks what is adsorbed. Each fragment is alone in its cell on a clean face, where a film that grows is crowded and rough. Energies are electronic, with no zero-point energy unless they say so. The slab is Hf24Si24, with its lowest 20 atoms held, in a cell of 1.07 nm² by 22.5 Å, with a dipole correction. Its k-mesh is 2×2 shifted for structures and 3×3 for energies, which are extrapolated from a Gaussian smearing of 0.2 eV. Each energy had a search for lower electronic states. rev-vdW-DF2's also tested for a magnet, and the other methods have spin only where it found one. Wavenumbers are with the slab held still, so by the reduced mass the stretch of a bond to one of its atoms is too low, by up to about half where that atom is much the lighter. Reactants and products are each at their lowest found, and apart, from runs that aren't among those timed here. For a metal complex that any cycle doses, a whole silane, H2, O2, O3 and N2O, that is only among the forms in which it lands from the gas. Free molecules and solids were relaxed in rev-vdW-DF2 too, in cells and meshes of their own, and each method has one cutoff for them and the slab. Atoms count as bonded within 1.22 times the sum of their covalent radii plus 0.1 Å, and hollows of different stacking aren't told apart.", "search": "The learned potential PET-MAD began 18 scans and 40 guesses with the bonds half made, and refined the lowest, which it also tried at 24 other places. Another learned potential climbed from 32 copies of the lowest tops. DFT tried 2 of the lowest paths, and a lower one may exist. Moves between sites and conformers are taken to be faster than the step. One calculator jumped between all these structures, which is the likely cause of any warning on its trajectory's energy.", "known_errors": ["Against 15 barriers of small molecules on Ru, Rh, Ir and NiAl, derived from measurements (three are those of functionals that match molecular beams, one of them RPBE), the mean absolute error was 0.41 eV (46% of the mean size) in rev-vdW-DF2, 0.50 (55%) in r²SCAN+rVV10, 0.35 (39%) in optB88-vdW and 0.16 (18%) in RPBE. On average rev-vdW-DF2 put the 7 from the gas 0.56 eV (77%) too low, the 5 splittings on the surface 0.29 eV (31%) too low and the 3 recombinations 0.28 eV (22%) too high. In rev-vdW-DF2, 29 differences between them of over 0.2 eV (0.87 on average) were 58% off, and 86% had the right sign. So rev-vdW-DF2 missed our pass mark (0.2 eV and 25%, with differences under 50% off and 85% right in sign). RPBE met it. Trends between faces are barely tested. No measured case had a halogen, a precursor or a large ligand, or was on Mo or a silicide.", "A random 162 steps were searched again on PET-MAD alone, about three times as hard and from another seed. In rev-vdW-DF2 its top was over 0.1 eV lower (about 14% of a typical barrier) in 24, and that much higher in 11. Only 10 of the lower ones were converged saddles that lead to the products, and those were at most 0.5 eV lower.", "As a test of the program alone, VASP made r²SCAN+rVV10 single points on the same structures for 1099 steps of smaller fragments without spin. Its barriers differed from our DFT code's by a mean 0.004 eV (0.6% of their mean size), and by at most 0.03."], "outcome": "The top is a saddle that was converged on DFT's forces, with a negative curvature along its mode. DFT relaxations from its two sides gave the structures before and after it. Those could stop at 0.05 eV/Å, so either may be a shelf and no true minimum.", "top_above_the_reactants_eV": {"rev-vdW-DF2": 0.04, "r²SCAN+rVV10": 0.03, "optB88-vdW": 0.0, "RPBE": -0.03, "range": "0.07 eV, of values near zero (0.04 eV without RPBE)"}, "top_above_the_free_molecule_eV": {"rev-vdW-DF2": -3.03, "r²SCAN+rVV10": -2.83, "optB88-vdW": -3.12, "RPBE": -1.06, "range": "2.06 eV, 82% of their mean size (0.29 eV without RPBE)", "signs": "agree"}, "reaction_energy_eV": {"rev-vdW-DF2": -0.59, "r²SCAN+rVV10": -0.79, "optB88-vdW": -0.64, "RPBE": -1.18, "range": "0.59 eV, 74% of their mean size (0.20 eV without RPBE)", "signs": "agree"}, "rates": {"about": "By transition-state theory, at kT/h over the highest in free energy of the top and the two sides, with no tunnelling, diffusion or count of equivalent paths. Where two fragments meet, a constant is per site, and is to be multiplied by both coverages. The adsorbate's atoms vibrate harmonically on a rigid slab, with imaginary modes and those under 50 cm⁻¹ raised to that, which understates the entropy of what is loosely bound.", "°C": [200, 300, 400], "forward": {"rev-vdW-DF2_zero_point_change_to_the_top_eV": 0.0, "rev-vdW-DF2_prefactor_over_the_top_at_300_°C_per_s": "2.2e+12", "log10_rate_constant_per_s": {"rev-vdW-DF2": [11.9, 12.0, 12.1], "r²SCAN+rVV10": [12.1, 12.2, 12.2], "optB88-vdW": [12.3, 12.3, 12.3], "RPBE": [12.7, 12.7, 12.6], "range": [0.8, 0.7, 0.5], "range_without_RPBE": [0.4, 0.3, 0.2]}}, "backward": {"rev-vdW-DF2_zero_point_change_to_the_top_eV": -0.02, "rev-vdW-DF2_prefactor_over_the_top_at_300_°C_per_s": "2.2e+12", "log10_rate_constant_per_s": {"rev-vdW-DF2": [5.8, 7.0, 7.8], "r²SCAN+rVV10": [3.8, 5.3, 6.4], "optB88-vdW": [5.6, 6.8, 7.7], "RPBE": [0.3, 2.4, 3.9], "range": [5.5, 4.6, 3.9], "range_without_RPBE": [2.0, 1.7, 1.4]}}, "from_the_gas": {"about": "Of an ideal gas that is trapped at every collision, and then either leaves or takes this step, on 15 sites a nm².", "collisions_per_site_and_s_at_10_Pa": [3800.0, 3500.0, 3200.0], "log10_chance_per_collision": {"rev-vdW-DF2": [0.0, 0.0, 0.0], "r²SCAN+rVV10": [0.0, 0.0, 0.0], "optB88-vdW": [0.0, 0.0, 0.0], "RPBE": [0.0, 0.0, 0.0], "range": [0.0, 0.0, 0.0], "range_without_RPBE": [0.0, 0.0, 0.0]}}}, "in_rev-vdW-DF2": {"apart": {"SiClI3*": "Cl to 2 Hf; Si to 1 Si; I to 2 Hf (×2); I to 1 Hf", "SiClI2*": "Si to 1 Hf; I to 1 Hf (×2)", "I*": "I to 1 Hf"}, "along_the_path": {"before": {"eV_against_the_top_on_the_structures_mesh": -0.04, "parting_Si2–I3_Å": 2.92, "bonded": "Cl to 2 Hf; Si to 1 Si; I to 2 Hf (×2); I to 1 Hf"}, "top": {"eV_against_the_top_on_the_structures_mesh": 0.0, "parting_Si2–I3_Å": 3.41, "bonded": "Cl to 2 Hf; Si to 1 Si; I to 1 Hf (×2); I to 2 Hf"}, "after": {"eV_against_the_top_on_the_structures_mesh": -0.08, "parting_Si2–I3_Å": 4.72, "bonded": "Cl to 2 Hf; Si to 1 Si; I to 1 Hf (×2); I to 2 Hf"}}, "at_the_top": {"bonds_to_the_slab_Å": {"Cl1–Hf(s)": [2.79, 2.97], "Si2–Si(s)": [2.4], "I3–Hf(s)": [2.88], "I4–Hf(s)": [2.84], "I5–Hf(s)": [2.96, 3.28]}, "own_bonds_Å": {"Cl1–Si2": 2.44, "Si2–I4": 2.99, "Si2–I5": 2.99}, "bader_charge_e": -1.44, "bader_charges_e": {"Cl1": -0.68, "Si2": 0.62, "I3": -0.49, "I4": -0.46, "I5": -0.43}, "work_function_eV": {"clean": 4.4, "with_it": 4.77}, "d_band_centre_of_the_bonded_atoms_when_clean_eV": 1.41, "largest_move_of_a_slab_atom_Å": 0.25, "wavenumbers_cm-1": "16i 25 33 44 59 72 80 92 102 110 112 126 144 229 265", "structure_Å": "Cl1 0.00 0.00 1.77; Si2 -1.41 1.94 2.23; I3 -2.15 5.26 2.32; I4 -4.00 0.48 2.60; I5 1.17 3.43 2.08; Hf(s) -1.11 -0.87 -0.84; Hf(s) 0.99 1.63 -0.26; Si(s) -1.83 1.78 -0.13; Hf(s) -1.45 6.27 -0.28; Hf(s) -4.18 0.47 -0.23; Hf(s) 1.64 4.91 -0.80"}}, "notes": ["In RPBE the top lies below the reactants or the products, so the barrier is only the rise to the higher of those."], "doubts": ["Some of these results are doubtful; see the notes after them."], "notes_on_the_results": {"doubts": ["SiClI3* has a pose 0.42 eV lower in rev-vdW-DF2 that counts as broken, though its Si–I distance is only 3.28 Å, so its energy depends on where a bond is taken to end.", "On PET-MAD the molecule broke as it landed in 87 of 112 tries, so it probably also has a faster way to split than this one."]}, "run_times": ["a search for a fragment's poses with the learned potential PET-MAD (53 atoms): 1,113 s on 16 vCPUs (Intel Xeon).", "a search for a step's saddles with the learned potential PET-MAD (53 atoms): 233 s on 16 vCPUs (AMD EPYC).", "rev-vdW-DF2 search for a saddle and its ends in our DFT code, with the learned potential PET-MAD choosing the steps, 4 runs (53 atoms): 239 to 457 s each on 16 vCPUs (AMD EPYC, Intel Xeon).", "rev-vdW-DF2 relaxation of a slab in our DFT code (48 atoms): 69 s on 16 vCPUs (Intel Xeon).", "rev-vdW-DF2 single point on a slab in our DFT code, with a search for lower electronic states, 3 runs (48 to 53 atoms): 25 to 309 s each on 16 vCPUs (Intel Xeon).", "r²SCAN+rVV10 single point on a slab in our DFT code, with a search for lower electronic states, 2 runs (48 to 53 atoms): 90 to 218 s each on 16 vCPUs (AMD EPYC, Intel Xeon).", "optB88-vdW single point on a slab in our DFT code, with a search for lower electronic states, 2 runs (48 to 53 atoms): 50 to 122 s each on 16 vCPUs (AMD EPYC, Intel Xeon).", "RPBE single point on a slab in our DFT code, with a search for lower electronic states, 2 runs (48 to 53 atoms): 24 to 40 s each on 16 vCPUs (AMD EPYC).", "searches for saddles and their ends with a learned potential, and not DFT (53 atoms): 22 s on one shared H100.", "rev-vdW-DF2 force constants of an adsorbate by finite differences in our DFT code (53 atoms): 382 s on 16 vCPUs (AMD EPYC)."]}